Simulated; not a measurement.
{"formula": "AgAlTe1.25S0.75", "space_group": "I-42d", "property": "random alloy", "of": {"alloy": "AgAl(Te1-xSx)2", "x": 0.375}, "method": {"name": "r²SCAN+rVV10 on a special quasirandom cell of 96 atoms, at 0 K and without the entropy of mixing; the gap is HSE06's without spin–orbit coupling, self-consistent on one k-point, plus what a dense mesh adds in the end members, and with degenerate band edges averaged", "program": "The DFT code, and icet 4.0 for the arrangement", "known_error": "In our tests on 14 alloys of tetrahedral semiconductors, the gap (with spin–orbit coupling, where that was calculated) was on average 0.2 eV narrower than the measured one (mostly at low temperature)."}, "notes": ["The distances are means over each shared site's 4 nearest atoms.", "The formation energy is relative to fcc Ag, fcc Al, orthorhombic S₈ and trigonal Te."], "caution": "Some of these results are doubtful; see the notes after them.", "structure": {"cell": {"a": 6.104, "c": 11.325}, "sites": [["Ag", "4a", 0, 0, 0], ["Al", "4b", 0, 0, 0.5], [{"Te": 0.625, "S": 0.375}, "8d", 0.2792, 0.25, 0.125]], "relaxed_in": "r²SCAN+rVV10", "starting_structure": "one between the relaxed AgAlTe2 and AgAlS2, both begun in the structure of AgAlTe2, which is a measured one from the Crystallography Open Database"}, "values": {"band_gap_eV": 1.95, "band_gap_with_spin_orbit_eV": 1.87, "gap_type": null, "bowing_at_this_x_eV": null, "end_members_gaps_in_this_structure_eV": {"AgAlTe2": 2.12, "AgAlS2": 3.19}, "mixing_energy_meV_per_atom": 36.5, "interaction_parameter_eV_per_shared_site": 0.311, "formation_energy_eV_per_atom": -0.549, "density_g_per_cm3": 5.01, "volume_Å3_per_atom": 26.37, "volume_above_vegards_law_percent": -0.5, "mean_nearest_neighbour_distances_Å": {"Ag–Te": 2.78, "Ag–S": 2.59, "Al–Te": 2.6, "Al–S": 2.29}}, "ground_state": {"method": "r²SCAN+rVV10", "program": "dft", "energy_above_hull_meV_per_atom": 59}, "notes_on_the_results": {"notes": ["The valence top has only 39% of its weight at Γ, unlike an end member's, so the gap counts as neither direct nor indirect. It may be narrower in a larger cell.", "The gap with spin–orbit coupling is HSE06's, less the 0.08 eV that the coupling takes from r²SCAN+rVV10's gap in this cell.", "The bowing has no value, since a band edge is unlike the end members'. Taken as they stand, the gaps would give 2.46 eV.", "Among measured and predicted phases the hull is of AgAlTe2 (I-42d), Al2S3 (I4_1/amd) and Ag2Te (P2_1/c), and lies 23 meV per atom below the end members in this structure, from which the mixing energy is taken.", "The structure is the supercell's average, in AgAlTe2's symmetry, and the atoms lie up to 0.57 Å from its sites. A learned potential took the relaxation's first steps, and DFT finished it."]}, "run_times": {"this_property": ["r²SCAN+rVV10 single point, 3 runs (8 atoms): from 4 s (3×3×3 k-mesh) to 10 s (36 k-points, spin-polarised) on 4 vCPUs (AMD EPYC), summing to 22 s.", "r²SCAN+rVV10 relaxation (8 atoms, 36 k-points, 5 steps): 13 s on 4 vCPUs (Intel Xeon).", "r²SCAN+rVV10 single point with band energies, 2 runs (8 atoms, 36 k-points): 5 s (bands at 3 k-points) and 12 s (bands at 49 k-points) on 4 vCPUs (AMD EPYC).", "r²SCAN+rVV10+SOC single point with band energies (8 atoms, 3×3×3 k-mesh, bands at 8 k-points): 13 s on 4 vCPUs (AMD EPYC).", "r²SCAN+rVV10+SOC single point with band energies (8 atoms, 3×3×3 k-mesh, with a search for the band edges over many further k-points): 25 s on 16 vCPUs (Intel Xeon).", "The learned potential PET-MAD, first guess at the structure, which DFT may not use (8 atoms): 15 s on 4 vCPUs (AMD EPYC).", "r²SCAN+rVV10 single point, 4 runs (8 atoms): from 8 s (245 k-points) to 29 s (96 k-points) on 4 vCPUs (Intel Xeon), summing to 73 s.", "r²SCAN+rVV10 relaxation (8 atoms, 75 k-points, 5 steps): 20 s on 4 vCPUs (Intel Xeon).", "r²SCAN+rVV10 relaxation (96 atoms, 2×2×2 k-mesh, 5 steps): 3.1 min on 16 vCPUs (Intel Xeon).", "r²SCAN+rVV10 single point with band energies, 4 runs (8 atoms): from 6 s (75 k-points, bands at 25 k-points) to 17 s (12 k-points, bands at 5 k-points) on 4 vCPUs (Intel Xeon), summing to 42 s.", "r²SCAN+rVV10 single point with band energies (96 atoms, 1 k-point, bands at 13 k-points): 4.2 min on 16 vCPUs (Intel Xeon).", "The learned potential PET-MAD, relaxations of the shaken end members, with the choice of their supercell (96 atoms): 33 s on 4 vCPUs (Intel Xeon).", "HSE06 single point with band energies, 4 runs (8 atoms, bands at 5 k-points): from 23 s (12 k-points) to 50 s (75 k-points) on 16 vCPUs (Intel Xeon), summing to 2.2 min.", "icet and the learned potential PET-MAD, search for a special quasirandom structure, and its relaxation to start DFT from (96 atoms): 44 s on 4 vCPUs (Intel Xeon).", "r²SCAN+rVV10+SOC single point with band energies, 2 runs (8 atoms, 12 k-points, bands at 5 k-points): 28 to 56 s each on 4 vCPUs (Intel Xeon).", "r²SCAN+rVV10+SOC single point with band energies (96 atoms, 1 k-point, bands at 1 k-point): 2.4 min on 16 vCPUs (Intel Xeon).", "HSE06 single point with unfolded bands (96 atoms, 1 k-point, bands at 3 k-points): 34 min on 32 vCPUs (Intel Xeon).", "Together these used 22 vCPU-hours.", "Of these, the runs added for a random alloy's supercell (methods run: r²SCAN+rVV10, a learned potential, HSE06, r²SCAN+rVV10+SOC) used 22 vCPU-hours.", "A calculation may also rest on runs that weren't added for it.", "Its runs, timed or not, include those on its pure end members."]}}